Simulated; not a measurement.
{"formula": "LaRhZn2", "space_group": "Cmcm", "property": "orbital make-up of the electronic states", "method": {"name": "r²SCAN, with Löwdin's projections of the states", "program": "our DFT code", "known_error": "In our tests on 61 crystals, our DFT code and VASP agreed within 0.05 eV on a centre and 1 point on a share nine times in ten, but another choice of orbitals often changes a share by 10 to 60% of itself, and typically moves a centre by 0.1 eV, or by 0.3 for an early metal's d and 0.7 for a metal's p."}, "notes": ["Our DFT code projects the states on free atoms' orbitals, made orthogonal by Löwdin's method, and our own script averages over energy, so counts and shares are approximate.", "A shell's centre is the mean energy of the middle 80% of its filled states, over all its element's atoms, and its marks are the means around their 10% and 90% points. Its count includes its share of the bonds, so a formally empty shell has one too.", "In our tests against measurement (in arXiv:1505.05245 and arXiv:2007.11150), r²SCAN put the d states of Zn and Cd 1.6 to 3.2 eV too high.", "Energies are from the Fermi level, and states are counted down to −12 eV, or −17 for La 5d and Zn 3d. A shell may have gaps between its marks, so its centre is a mean and needn't be a level. Weight in a distant band can pull a mark far out, and the centre too.", "Densities of states are of both spins, and are converged to about 5%, except beside narrow peaks and in dips. Those at the Fermi level are averaged over about 0.1 eV, so beside a steep edge they take in its tail.", "The rest of the states lies in shells that aren't named, such as most elements' outer s, or in no orbital, as between the atoms. Most metals' empty p shells aren't projected on, so their neighbours' counts and shares take in part of that weight.", "The d shell of La is wide enough to take in part of the neighbours' states, so its weight in the filled states and at the Fermi level can be too high.", "The f shell of La is empty in the free atom, so its count is mixed in from other states, and its weight in the filled states and at the Fermi level depends much on the projection."], "caution": "The crystal's structure or ground state is in some doubt; see the notes after the results.", "values": {"filled_shells": {"La 5d": {"electrons_per_atom": 2.6, "centre_eV": -2.46, "lower_mark_eV": -5.5, "upper_mark_eV": -0.4}, "La 4f": {"electrons_per_atom": 0.2, "centre_eV": -1.65, "lower_mark_eV": -4.0, "upper_mark_eV": -0.2}, "Rh 4d": {"electrons_per_atom": 8.6, "centre_eV": -2.39, "lower_mark_eV": -4.0, "upper_mark_eV": -1.1}, "Zn 3d": {"electrons_per_atom": 10.0, "centre_eV": -7.18, "lower_mark_eV": -7.4, "upper_mark_eV": -6.9}}, "states_at_the_fermi_level_per_eV_per_atom": 0.47, "mean_states_per_eV_per_atom_in_ranges_from_the_fermi_level": {"−1.5 to 0 eV": 0.59, "−0.3 to 0 eV": 0.53, "0 to 0.3 eV": 0.45, "0 to 1.5 eV": 0.48}, "shares_at_the_fermi_level_percent": {"La 5d": 36, "Rh 4d": 18, "La 4f": 6, "Zn 3d": 1, "the rest": 39}, "states_at_the_fermi_level_per_eV_per_atom_of_its_element": {"La 5d": 0.66, "La 4f": 0.11, "Rh 4d": 0.34, "Zn 3d": 0.008}}, "structure": {"cell": {"a": 4.146, "b": 9.935, "c": 7.618}, "sites": [["La", "4c", 0, 0.0597, 0.25], ["Rh", "4c", 0, 0.7953, 0.25], ["Zn", "8f", 0, 0.3411, 0.0498]], "relaxed_in": "r²SCAN", "starting_structure": "a calculated one from the Alexandria database"}, "ground_state": {"method": "r²SCAN", "program": "our DFT code", "energy_above_hull_meV_per_atom": 29, "magnetic_order": "none"}, "notes_on_the_results": {"notes": ["Within 1.5 eV of the Fermi level the density of states, per eV and atom and averaged over about 0.1 eV, is highest (0.69) at +1.45 eV. Within 1.5 eV of the Fermi level it is lowest (0.34) at +0.75 eV.", "The remaining notes are on the crystal's structure and ground state.", "The crystal lies 29 meV per atom above another structure of this formula, one from our own calculations in space group Pnma."]}, "run_times": {"this_property": ["Our DFT code, r²SCAN single point with density of states (8 atoms, 405 k-points, 2,601-point k-mesh for the density of states): 27 s on 16 vCPUs (AMD EPYC)."]}}